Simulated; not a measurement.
{"subject": "A step of wet etching: the Si–N bond of Si(NHSiH₃)₂F–NHSiH₃, attacked in water by HF with H₃PO₄, with 3 further water molecules", "context": "The cluster is a free molecule that stands for one site of silicon nitride, with no lattice to hold it. The etchant is met in hot phosphoric acid with a fluoride. Clusters and etchants are crossed systematically, so this needn't be a workable etch, and one step's rate isn't a film's etch rate.", "cluster_smiles": "F[Si:1](N[SiH3])(N[SiH3])[NH:2][SiH3]", "etchant_smiles": "[FH:3].OP(O)(O)=O", "numbered_atoms": "1 is the centre, 2 leaves it, and 3 or an atom like it attacks. Protons on N, O, S and halogens are free to move, so the names are of the starting forms.", "total_charge": 0, "method": {"search": "A learned potential (OrbMol-v2), with a correction for the solvent that we fitted to DFT, searched at random for the complexes, intermediates and saddles, with protons passing directly or by way of the other molecules. It kept only paths on which the named etchant breaks the named bond, though a water may bind the centre too, and which leave the cluster's other bonds whole. So an attack by another of the molecules, on another bond or on a capping group may be faster. Most of that search ran on a quicker network that we taught to copy the potential, which then refined the lowest. All structures are closed shells, so no path by way of radicals, or of the solid's own electrons and holes, was searched.", "structures_and_vibrations": "B3LYP-D4 in PySCF, in a C-PCM continuum of water with SMD's radii (but at least 2 Å for metals), then converged the lowest candidates, followed each saddle downhill to both its ends by relaxations in short steps, and gave the vibrations, by differences of its forces. Its basis is def2-SVP on H to F, and def2-TZVP on heavier atoms without the main groups' f functions, with diffuse functions on N, chalcogens and halogens. Every structure, vibration and energy here is from DFT or beyond. ", "energies": "Final energies are single points by PySCF, in the def2-TZVPD basis with density fitting, in SMD's continuum of water at 25 °C, with SMD18's radii for Br and I and at least 2 Å for each metal. Elements past Kr have def2's scalar-relativistic core potentials, and there is no other relativity, no spin–orbit coupling and no counterpoise correction. The second continuum is C-PCM, with 1.2 times the van der Waals radii (1.32 Å for H, and at least 2.4 Å for metals) and no surface tensions. The values in a vacuum are on the same structures. There most ions with two or more negative charges don't bind their last electrons, which only the basis holds in. CCSD(T) is a composite estimate of its basis limit in a vacuum, with ωB97M-V's solvation energy added: Hartree–Fock in quadruple zeta, MP2's correlation extrapolated from triple and quadruple zeta (both by PySCF), and Psi4's DLPNO-CCSD(T) less its local MP2 in triple zeta, with its normal cut-offs, but for a tight one on pairs and looser ones on triples. The bases are jun-cc-pV(n+d)Z for H, B to F and Al to Cl, cc-pwCVnZ for the d block, and aug-cc-pwCVnZ less its highest diffuse shell for the heavier p block, with core potentials from Cu on. The d block's outer cores and the heavier p block's d shells are correlated, and other cores are frozen. On 14 small reactions of ours, the local approximation was 0.014 eV (0.6% of their mean size) from canonical CCSD(T) on average, and at most 0.04 eV (3%), and bound every complex a little too weakly.", "charges_and_bond_orders": "Charges, Wiberg's bond orders (both in intrinsic atomic orbitals) and frontier levels are ωB97M-V's in SMD. Atoms are numbered by their lines in that point's own structure, and angles are in degrees.", "free_energies": "A free energy adds to each method's energy the zero-point and thermal terms of a rigid rotor and harmonic oscillator, with Grimme's free-rotor entropy for soft modes, at 1 mol/L. Each state is the lowest arrangement that was found for it, with no symmetry number or entropy of conformers, so values are for one bond. Changes of conformer and of hydrogen bonds, the moves of protons away from an intermediate's centre or within the reactants' and products' complexes, and a metal's uptake of water are all taken to be fast.", "barriers_and_rates": "The barrier is the largest rise in free energy along the path, from the separate reactants, their complex, or any intermediate that is reached before that rise's top. B3LYP-D4, with estimated thermal terms, judges which minima off the path are so reached. But where such a minimum seemed deep enough to raise the barrier, and its way in lay within about 30 kJ/mol of that top, ωB97M-V at 25 °C settles it for all methods. Every method's barrier is along the path that is lowest by ωB97M-V, which needn't be its own lowest. Rates are Eyring's, with no tunnelling or recrossing. The continuum is that of pure water at 25 °C at every temperature, which is a rough stand-in for a hot or concentrated bath, and its own entropy is counted in the energy. Bringing molecules together costs a gas's entropy here, so a barrier from the separate reactants probably grows too fast with temperature, by roughly 15 kJ/mol in 100 K, and these rates give no reliable activation energy. One sort of minimum off the path doesn't count towards the barrier: one with another of the molecules on its centre, if breaking the named bond from there was found to be clearly easier than returning to the path."}, "known_errors": "These calculations missed their check against measurements, in every method. On 31 measured rates of molecules in water, ωB97M-V's barriers are 13 kJ/mol (17%) off on average, which is over a hundredfold in rate. It orders 49 of 53 clearly different pairs of molecules' rates rightly, but its differences are about as far off as the measured ones are large. Against 19 etch rates of Si, Ge and their compounds, each taken as one site's barrier, it's 27 kJ/mol (30%) off, and orders only 16 of 21 clear pairs rightly, so it doesn't predict selectivities. Its 22 activation energies are 30 kJ/mol (51%) too low on average. No molecule tested an oxidation, fluoride's attack on Si, or any bond of Si or Ge but Si–O, and nothing tested HfO₂, ZrO₂, a low-k film or any III–V compound but AlN. For Si–N bonds, ωB97M-V's barriers are 38 kJ/mol (40%) too low on average against six etch rates of silicon nitride, and they wrongly make it faster than silica in dilute HF. In our own tests, three new searches in place of the one, with an earlier and less thorough way of following them up, moved 102 barriers by 4 kJ/mol (6%) on average, 13 of them by over 10, and by at most 26. Converging and vibrating the structures again in a triple-zeta basis on every atom moved 21 smaller cases' barriers by 1.2 kJ/mol (1.4%) on average, and by at most 4. The forces leave out the grid's response. Adding it, on a finer grid, moved 34 structures' free energies by 0.3 kJ/mol on average (0.4% of a typical barrier), and by at most 3.", "separate_reactants": {"about": "The zero of every level is the cluster alone at 1 mol/L, and the etchant together with its waters at 1 mol/L, each in the continuum. That leaves out the coming together of HF and H₃PO₄ from a dilute bath, whose free energy is +3 kJ/mol by ωB97M-V at 1 mol/L, from three waters round each.", "cluster": {"centre": "Si2", "centre's_charge": 1.86, "centre's_neighbours": [{"atoms": "Si2–N7", "group": "NH(Si), which leaves", "length_ang": 1.703, "bond_order": 0.79, "charge": -1.2, "hydrogen_bonds_accepted": 0}, {"atoms": "Si2–F1", "group": "F", "length_ang": 1.627, "bond_order": 0.61, "charge": -0.59, "hydrogen_bonds_accepted": 0, "angle_from_the_leaving_atom": 109}, {"atoms": "Si2–N3", "group": "NH(Si)", "length_ang": 1.703, "bond_order": 0.79, "charge": -1.2, "hydrogen_bonds_accepted": 0, "angle_from_the_leaving_atom": 111}, {"atoms": "Si2–N5", "group": "NH(Si)", "length_ang": 1.704, "bond_order": 0.79, "charge": -1.2, "hydrogen_bonds_accepted": 0, "angle_from_the_leaving_atom": 110}], "highest_filled_eV": -10.02, "lowest_empty_eV": 0.86}, "etchant_with_its_waters": {"molecules": "H₃PO₄ + HF + 3 H₂O", "highest_filled_eV": -11.449}}, "mechanism": "associative: the centre takes a new group, and the bond breaks afterwards", "lowest_path_found": [{"point": "the reactants' complex", "molecules": "Si₄H₁₂N₃F + H₃PO₄ + HF + 3 H₂O", "free_energy_at_25_C_kJ_per_mol": {"ωB97M-V": 22.2, "PBE0-D3(BJ)": 11.9, "r²SCAN-D4": 13.2, "LC-ωPBE-D3(BJ)": 16.0, "ωB97M-V in C-PCM": 29.8}, "energy_without_thermal_terms_by_ωB97M-V_kJ_per_mol": -33.5, "centre": "Si2", "centre's_charge": 1.84, "centre's_neighbours": [{"atoms": "Si2–N7", "group": "NH(Si), which leaves", "length_ang": 1.73, "bond_order": 0.74, "charge": -1.17, "hydrogen_bonds_accepted": 1}, {"atoms": "Si2–F1", "group": "F", "length_ang": 1.627, "bond_order": 0.61, "charge": -0.58, "hydrogen_bonds_accepted": 0, "angle_from_the_leaving_atom": 108}, {"atoms": "Si2–N3", "group": "NH(Si)", "length_ang": 1.693, "bond_order": 0.83, "charge": -1.2, "hydrogen_bonds_accepted": 0, "angle_from_the_leaving_atom": 110}, {"atoms": "Si2–N5", "group": "NH(Si)", "length_ang": 1.703, "bond_order": 0.79, "charge": -1.2, "hydrogen_bonds_accepted": 0, "angle_from_the_leaving_atom": 110}]}, {"point": "held point 1", "what": "No clearly lower saddle was found for this part, in which Si2–F9 forms. So B3LYP-D4 held that bond at a series of lengths, and relaxed each structure from its neighbour, starting from an arrangement that the learned potential had searched for. This is that scan's highest point.", "scan's_lengths_ang": [1.75, 1.87, 2.02, 2.19, 2.36, 2.52, 2.68, 2.85, 3.01, 3.17], "scan's_B3LYP-D4_energies_above_a_minimum_with_the_bond_whole_kJ_per_mol": [7.4, 9.4, 19.1, 29.9, 37.7, 42.7, 46.5, 48.2, 48.3, 48.2], "free_energy_at_25_C_kJ_per_mol": {"ωB97M-V": 38.8, "PBE0-D3(BJ)": 39.3, "r²SCAN-D4": 32.4, "LC-ωPBE-D3(BJ)": 37.8, "ωB97M-V in C-PCM": 48.8}, "energy_without_thermal_terms_by_ωB97M-V_kJ_per_mol": -28.3, "centre": "Si2", "centre's_charge": 1.87, "centre's_neighbours": [{"atoms": "Si2–N7", "group": "NH(Si), which leaves", "length_ang": 1.682, "bond_order": 0.86, "charge": -1.19, "hydrogen_bonds_accepted": 0}, {"atoms": "Si2–F1", "group": "F", "length_ang": 1.613, "bond_order": 0.63, "charge": -0.57, "hydrogen_bonds_accepted": 0, "angle_from_the_leaving_atom": 110}, {"atoms": "Si2–N3", "group": "NH(Si)", "length_ang": 1.677, "bond_order": 0.86, "charge": -1.19, "hydrogen_bonds_accepted": 0, "angle_from_the_leaving_atom": 118}, {"atoms": "Si2–N5", "group": "NH₂(Si)", "length_ang": 1.825, "bond_order": 0.56, "charge": -0.97, "hydrogen_bonds_accepted": 0, "angle_from_the_leaving_atom": 109}, {"atoms": "Si2–F9", "group": "F", "length_ang": 3.009, "bond_order": 0, "charge": -0.67, "hydrogen_bonds_accepted": 3, "angle_from_the_leaving_atom": 82}], "other_imaginary_modes_counted_as_real_per_cm": ["10i"]}, {"point": "intermediate 1", "what": "an adduct", "molecules": "Si₄H₁₃N₃F₂ + H₃PO₄ + 3 H₂O", "free_energy_at_25_C_kJ_per_mol": {"ωB97M-V": -10.8, "PBE0-D3(BJ)": -7.9, "r²SCAN-D4": -14.8, "LC-ωPBE-D3(BJ)": -10.4, "ωB97M-V in C-PCM": -1.6}, "energy_without_thermal_terms_by_ωB97M-V_kJ_per_mol": -91.4, "note": "It's the same molecule as intermediate 6, but for its conformer and any protons away from the centre, with a like group named as the one that leaves. So no saddle need be crossed between them.", "centre": "Si2", "centre's_charge": 1.83, "centre's_neighbours": [{"atoms": "Si2–N7", "group": "NH(Si), which leaves", "length_ang": 1.718, "bond_order": 0.79, "charge": -1.17, "hydrogen_bonds_accepted": 0}, {"atoms": "Si2–F1", "group": "F", "length_ang": 1.721, "bond_order": 0.46, "charge": -0.63, "hydrogen_bonds_accepted": 0, "angle_from_the_leaving_atom": 91}, {"atoms": "Si2–N3", "group": "NH(Si)", "length_ang": 1.731, "bond_order": 0.78, "charge": -1.16, "hydrogen_bonds_accepted": 1, "angle_from_the_leaving_atom": 129}, {"atoms": "Si2–N5", "group": "NH₂(Si)", "length_ang": 1.872, "bond_order": 0.52, "charge": -0.94, "hydrogen_bonds_accepted": 0, "angle_from_the_leaving_atom": 114}, {"atoms": "Si2–F9", "group": "F", "length_ang": 1.744, "bond_order": 0.45, "charge": -0.61, "hydrogen_bonds_accepted": 1, "angle_from_the_leaving_atom": 91}]}, {"point": "saddle 1", "what": "Between the two ends of its descents, H31 moves from O14 to N7.", "unstable_mode_per_cm": "957i", "that_mode_mostly_changes": ["N7–H31", "O14–H31"], "free_energy_at_25_C_kJ_per_mol": {"ωB97M-V": -0.6, "PBE0-D3(BJ)": -1.2, "LC-ωPBE-D3(BJ)": -1.9, "ωB97M-V in C-PCM": 11.9}, "energy_without_thermal_terms_by_ωB97M-V_kJ_per_mol": -73.3, "centre": "Si2", "centre's_charge": 1.84, "centre's_neighbours": [{"atoms": "Si2–N7", "group": "NH(Si), which leaves", "length_ang": 1.79, "bond_order": 0.66, "charge": -1.06, "hydrogen_bonds_accepted": 1}, {"atoms": "Si2–F1", "group": "F", "length_ang": 1.712, "bond_order": 0.47, "charge": -0.62, "hydrogen_bonds_accepted": 0, "angle_from_the_leaving_atom": 89}, {"atoms": "Si2–N3", "group": "NH(Si)", "length_ang": 1.71, "bond_order": 0.82, "charge": -1.17, "hydrogen_bonds_accepted": 0, "angle_from_the_leaving_atom": 128}, {"atoms": "Si2–N5", "group": "NH₂(Si)", "length_ang": 1.853, "bond_order": 0.55, "charge": -0.95, "hydrogen_bonds_accepted": 0, "angle_from_the_leaving_atom": 115}, {"atoms": "Si2–F9", "group": "F", "length_ang": 1.722, "bond_order": 0.48, "charge": -0.62, "hydrogen_bonds_accepted": 1, "angle_from_the_leaving_atom": 90}], "other_changing_bonds": [{"atoms": "N7–H31", "length_ang": 1.313, "bond_order": 0.39}, {"atoms": "O14–H31", "length_ang": 1.195, "bond_order": 0.43}]}, {"point": "intermediate 2", "what": "an adduct", "molecules": "Si₄H₁₄N₃F₂⁺ + H₂PO₄⁻ + 3 H₂O", "free_energy_at_25_C_kJ_per_mol": {"ωB97M-V": -1.8, "PBE0-D3(BJ)": -0.3, "LC-ωPBE-D3(BJ)": -3.3, "ωB97M-V in C-PCM": 14.2}, "energy_without_thermal_terms_by_ωB97M-V_kJ_per_mol": -87.7, "centre": "Si2", "centre's_charge": 1.86, "centre's_neighbours": [{"atoms": "Si2–N7", "group": "NH₂(Si), which leaves", "length_ang": 1.845, "bond_order": 0.57, "charge": -0.95, "hydrogen_bonds_accepted": 0}, {"atoms": "Si2–F1", "group": "F", "length_ang": 1.703, "bond_order": 0.5, "charge": -0.62, "hydrogen_bonds_accepted": 1, "angle_from_the_leaving_atom": 89}, {"atoms": "Si2–N3", "group": "NH₂(Si)", "length_ang": 1.843, "bond_order": 0.56, "charge": -0.95, "hydrogen_bonds_accepted": 0, "angle_from_the_leaving_atom": 114}, {"atoms": "Si2–N5", "group": "NH(Si)", "length_ang": 1.701, "bond_order": 0.85, "charge": -1.16, "hydrogen_bonds_accepted": 0, "angle_from_the_leaving_atom": 125}, {"atoms": "Si2–F9", "group": "F", "length_ang": 1.702, "bond_order": 0.48, "charge": -0.62, "hydrogen_bonds_accepted": 0, "angle_from_the_leaving_atom": 88}]}, {"point": "saddle 2", "what": "Between the two ends of its descents, Si2–O17 forms.", "unstable_mode_per_cm": "76i", "that_mode_mostly_changes": ["Si2–O17"], "free_energy_at_25_C_kJ_per_mol": {"PBE0-D3(BJ)": 17.6, "r²SCAN-D4": 8.2, "LC-ωPBE-D3(BJ)": 11.3, "ωB97M-V in C-PCM": 19.0}, "energy_without_thermal_terms_by_ωB97M-V_kJ_per_mol": -74.9, "centre": "Si2", "centre's_charge": 1.86, "centre's_neighbours": [{"atoms": "Si2–N7", "group": "NH₂(Si), which leaves", "length_ang": 1.872, "bond_order": 0.55, "charge": -0.93, "hydrogen_bonds_accepted": 0}, {"atoms": "Si2–F1", "group": "F", "length_ang": 1.691, "bond_order": 0.5, "charge": -0.59, "hydrogen_bonds_accepted": 1, "angle_from_the_leaving_atom": 87}, {"atoms": "Si2–N3", "group": "NH₂(Si)", "length_ang": 1.888, "bond_order": 0.53, "charge": -0.93, "hydrogen_bonds_accepted": 0, "angle_from_the_leaving_atom": 142}, {"atoms": "Si2–N5", "group": "NH(Si)", "length_ang": 1.709, "bond_order": 0.77, "charge": -1.19, "hydrogen_bonds_accepted": 0, "angle_from_the_leaving_atom": 109}, {"atoms": "Si2–F9", "group": "F", "length_ang": 1.671, "bond_order": 0.54, "charge": -0.61, "hydrogen_bonds_accepted": 0, "angle_from_the_leaving_atom": 89}, {"atoms": "Si2–O17", "group": "OH₂", "length_ang": 2.812, "bond_order": 0.08, "charge": -0.79, "hydrogen_bonds_accepted": 1, "angle_from_the_leaving_atom": 75}]}, {"point": "intermediate 3", "what": "an adduct", "molecules": "Si₄H₁₆N₃OF₂⁺ + H₂PO₄⁻ + 2 H₂O", "free_energy_at_25_C_kJ_per_mol": {"ωB97M-V": -22.0, "PBE0-D3(BJ)": -13.9, "r²SCAN-D4": -26.0, "LC-ωPBE-D3(BJ)": -23.7, "ωB97M-V in C-PCM": -14.0}, "energy_without_thermal_terms_by_ωB97M-V_kJ_per_mol": -112.5, "note": "It's the same molecule as intermediate 4, but for its conformer and any protons away from the centre, with a like group named as the one that leaves. So no saddle need be crossed between them.", "centre": "Si2", "centre's_charge": 1.83, "centre's_neighbours": [{"atoms": "Si2–N7", "group": "NH₂(Si), which leaves", "length_ang": 1.935, "bond_order": 0.48, "charge": -0.93, "hydrogen_bonds_accepted": 0}, {"atoms": "Si2–F1", "group": "F", "length_ang": 1.698, "bond_order": 0.49, "charge": -0.6, "hydrogen_bonds_accepted": 1, "angle_from_the_leaving_atom": 89}, {"atoms": "Si2–N3", "group": "NH₂(Si)", "length_ang": 1.968, "bond_order": 0.45, "charge": -0.92, "hydrogen_bonds_accepted": 0, "angle_from_the_leaving_atom": 171}, {"atoms": "Si2–N5", "group": "NH(Si)", "length_ang": 1.766, "bond_order": 0.67, "charge": -1.19, "hydrogen_bonds_accepted": 0, "angle_from_the_leaving_atom": 95}, {"atoms": "Si2–F9", "group": "F", "length_ang": 1.68, "bond_order": 0.52, "charge": -0.62, "hydrogen_bonds_accepted": 0, "angle_from_the_leaving_atom": 91}, {"atoms": "Si2–O17", "group": "OH₂", "length_ang": 1.89, "bond_order": 0.42, "charge": -0.7, "hydrogen_bonds_accepted": 0, "angle_from_the_leaving_atom": 87}]}, {"point": "intermediate 4", "what": "an adduct", "molecules": "Si₄H₁₆N₃OF₂⁺ + H₂PO₄⁻ + 2 H₂O", "energy_without_thermal_terms_by_ωB97M-V_kJ_per_mol": -100.3, "note": "It's the same molecule as intermediate 3, but for its conformer and any protons away from the centre, with a like group named as the one that leaves. So no saddle need be crossed between them.", "centre": "Si2", "centre's_charge": 1.82, "centre's_neighbours": [{"atoms": "Si2–N7", "group": "NH(Si), which leaves", "length_ang": 1.779, "bond_order": 0.66, "charge": -1.18, "hydrogen_bonds_accepted": 0}, {"atoms": "Si2–F1", "group": "F", "length_ang": 1.689, "bond_order": 0.52, "charge": -0.63, "hydrogen_bonds_accepted": 0, "angle_from_the_leaving_atom": 97}, {"atoms": "Si2–N3", "group": "NH₂(Si)", "length_ang": 1.982, "bond_order": 0.46, "charge": -0.92, "hydrogen_bonds_accepted": 0, "angle_from_the_leaving_atom": 177}, {"atoms": "Si2–N5", "group": "NH₂(Si)", "length_ang": 1.977, "bond_order": 0.44, "charge": -0.93, "hydrogen_bonds_accepted": 0, "angle_from_the_leaving_atom": 91}, {"atoms": "Si2–F9", "group": "F", "length_ang": 1.701, "bond_order": 0.49, "charge": -0.61, "hydrogen_bonds_accepted": 0, "angle_from_the_leaving_atom": 92}, {"atoms": "Si2–O17", "group": "OH₂", "length_ang": 1.824, "bond_order": 0.46, "charge": -0.72, "hydrogen_bonds_accepted": 0, "angle_from_the_leaving_atom": 92}]}, {"point": "saddle 3", "what": "Between the two ends of its descents, H36 moves from O14 to N7 and H38 moves from O17 to O10.", "unstable_mode_per_cm": "688i", "that_mode_mostly_changes": ["O17–H38", "O10–H38"], "free_energy_at_25_C_kJ_per_mol": {"ωB97M-V": -14.9, "PBE0-D3(BJ)": -12.8, "r²SCAN-D4": -27.5, "LC-ωPBE-D3(BJ)": -19.8, "ωB97M-V in C-PCM": -4.9}, "energy_without_thermal_terms_by_ωB97M-V_kJ_per_mol": -98.1, "note": "By ωB97M-V, with the thermal terms, it lies under a neighbouring minimum, and so is no barrier from that side.", "centre": "Si2", "centre's_charge": 1.81, "centre's_neighbours": [{"atoms": "Si2–N7", "group": "NH(Si), which leaves", "length_ang": 1.839, "bond_order": 0.6, "charge": -1.12, "hydrogen_bonds_accepted": 1}, {"atoms": "Si2–F1", "group": "F", "length_ang": 1.707, "bond_order": 0.48, "charge": -0.61, "hydrogen_bonds_accepted": 0, "angle_from_the_leaving_atom": 90}, {"atoms": "Si2–N3", "group": "NH₂(Si)", "length_ang": 1.957, "bond_order": 0.47, "charge": -0.92, "hydrogen_bonds_accepted": 0, "angle_from_the_leaving_atom": 92}, {"atoms": "Si2–N5", "group": "NH₂(Si)", "length_ang": 1.953, "bond_order": 0.47, "charge": -0.91, "hydrogen_bonds_accepted": 0, "angle_from_the_leaving_atom": 94}, {"atoms": "Si2–F9", "group": "F", "length_ang": 1.706, "bond_order": 0.5, "charge": -0.62, "hydrogen_bonds_accepted": 0, "angle_from_the_leaving_atom": 179}, {"atoms": "Si2–O17", "group": "OH", "length_ang": 1.785, "bond_order": 0.53, "charge": -0.8, "hydrogen_bonds_accepted": 1, "angle_from_the_leaving_atom": 91}], "other_changing_bonds": [{"atoms": "N7–H36", "length_ang": 1.533, "bond_order": 0.24}, {"atoms": "O10–H38", "length_ang": 1.183, "bond_order": 0.45}, {"atoms": "O14–H36", "length_ang": 1.069, "bond_order": 0.6}, {"atoms": "O17–H38", "length_ang": 1.232, "bond_order": 0.39}]}, {"point": "intermediate 5", "what": "an adduct", "molecules": "Si₄H₁₆N₃OF₂⁺ + H₂PO₄⁻ + 2 H₂O", "free_energy_at_25_C_kJ_per_mol": {"ωB97M-V": -50.6, "PBE0-D3(BJ)": -43.2, "r²SCAN-D4": -53.2, "LC-ωPBE-D3(BJ)": -53.9, "ωB97M-V in C-PCM": -40.0}, "energy_without_thermal_terms_by_ωB97M-V_kJ_per_mol": -151.2, "centre": "Si2", "centre's_charge": 1.83, "centre's_neighbours": [{"atoms": "Si2–N7", "group": "NH₂(Si), which leaves", "length_ang": 1.929, "bond_order": 0.49, "charge": -0.93, "hydrogen_bonds_accepted": 0}, {"atoms": "Si2–F1", "group": "F", "length_ang": 1.705, "bond_order": 0.49, "charge": -0.61, "hydrogen_bonds_accepted": 0, "angle_from_the_leaving_atom": 89}, {"atoms": "Si2–N3", "group": "NH₂(Si)", "length_ang": 1.964, "bond_order": 0.45, "charge": -0.92, "hydrogen_bonds_accepted": 0, "angle_from_the_leaving_atom": 175}, {"atoms": "Si2–N5", "group": "NH₂(Si)", "length_ang": 1.952, "bond_order": 0.47, "charge": -0.94, "hydrogen_bonds_accepted": 0, "angle_from_the_leaving_atom": 92}, {"atoms": "Si2–F9", "group": "F", "length_ang": 1.681, "bond_order": 0.53, "charge": -0.63, "hydrogen_bonds_accepted": 0, "angle_from_the_leaving_atom": 90}, {"atoms": "Si2–O17", "group": "OH", "length_ang": 1.716, "bond_order": 0.6, "charge": -0.88, "hydrogen_bonds_accepted": 1, "angle_from_the_leaving_atom": 93}]}, {"point": "saddle 4", "what": "Between the two ends of its descents, Si2–N7 breaks.", "unstable_mode_per_cm": "130i", "that_mode_mostly_changes": ["Si2–N7"], "free_energy_at_25_C_kJ_per_mol": {"ωB97M-V": -15.3, "PBE0-D3(BJ)": -4.0, "r²SCAN-D4": -19.3, "LC-ωPBE-D3(BJ)": -9.8, "ωB97M-V in C-PCM": -3.8}, "energy_without_thermal_terms_by_ωB97M-V_kJ_per_mol": -97.2, "centre": "Si2", "centre's_charge": 1.9, "centre's_neighbours": [{"atoms": "Si2–N7", "group": "NH₂(Si), which leaves", "length_ang": 2.924, "bond_order": 0.07, "charge": -1.02, "hydrogen_bonds_accepted": 0}, {"atoms": "Si2–F1", "group": "F", "length_ang": 1.651, "bond_order": 0.56, "charge": -0.58, "hydrogen_bonds_accepted": 0, "angle_from_the_leaving_atom": 73}, {"atoms": "Si2–N3", "group": "NH₂(Si)", "length_ang": 1.899, "bond_order": 0.52, "charge": -0.94, "hydrogen_bonds_accepted": 0, "angle_from_the_leaving_atom": 87}, {"atoms": "Si2–N5", "group": "NH₂(Si)", "length_ang": 1.94, "bond_order": 0.48, "charge": -0.92, "hydrogen_bonds_accepted": 0, "angle_from_the_leaving_atom": 87}, {"atoms": "Si2–F9", "group": "F", "length_ang": 1.636, "bond_order": 0.57, "charge": -0.59, "hydrogen_bonds_accepted": 0, "angle_from_the_leaving_atom": 176}, {"atoms": "Si2–O17", "group": "OH", "length_ang": 1.639, "bond_order": 0.78, "charge": -0.92, "hydrogen_bonds_accepted": 0, "angle_from_the_leaving_atom": 75}]}, {"point": "the products' complex", "molecules": "Si₃H₁₀N₂OF₂ + H₂PO₄⁻ + SiH₆N⁺ + 2 H₂O", "free_energy_at_25_C_kJ_per_mol": {"ωB97M-V": -48.2, "PBE0-D3(BJ)": -44.8, "r²SCAN-D4": -53.2, "LC-ωPBE-D3(BJ)": -46.4, "ωB97M-V in C-PCM": -41.7}, "energy_without_thermal_terms_by_ωB97M-V_kJ_per_mol": -132.8, "centre": "Si2", "centre's_charge": 1.88, "centre's_neighbours": [{"atoms": "Si2–N7", "group": "NH₃(Si), which leaves", "length_ang": 3.829, "bond_order": 0, "charge": -0.81, "hydrogen_bonds_accepted": 0}, {"atoms": "Si2–F1", "group": "F", "length_ang": 1.762, "bond_order": 0.43, "charge": -0.61, "hydrogen_bonds_accepted": 1}, {"atoms": "Si2–N3", "group": "NH₂(Si)", "length_ang": 1.853, "bond_order": 0.53, "charge": -0.96, "hydrogen_bonds_accepted": 0}, {"atoms": "Si2–N5", "group": "NH(Si)", "length_ang": 1.713, "bond_order": 0.8, "charge": -1.18, "hydrogen_bonds_accepted": 0}, {"atoms": "Si2–F9", "group": "F", "length_ang": 1.689, "bond_order": 0.51, "charge": -0.65, "hydrogen_bonds_accepted": 0}, {"atoms": "Si2–O17", "group": "OH", "length_ang": 1.672, "bond_order": 0.72, "charge": -0.87, "hydrogen_bonds_accepted": 1}]}], "barrier": {"at_25_C_kJ_per_mol": {"ωB97M-V": 38.8, "PBE0-D3(BJ)": 39.3, "r²SCAN-D4": 33.9, "LC-ωPBE-D3(BJ)": 44.1, "ωB97M-V in C-PCM": 48.8}, "range_over_the_methods_kJ_per_mol": 14.9, "that_range_as_percent_of_ωB97M-V's_barrier": 38, "by_ωB97M-V_it_runs": "from the separate reactants to held point 1", "its_parts_by_ωB97M-V_kJ_per_mol": {"energy_in_a_vacuum": -61.8, "the_continuum": 33.5, "zero_point_energy": 10.5, "thermal_enthalpy": -0.4, "minus_T_times_entropy": 57.0}, "the_same_rise_by_the_structures'_B3LYP-D4_kJ_per_mol": 37.3}, "rates": [{"celsius": 25, "barrier_by_ωB97M-V_kJ_per_mol": 38.8, "log10_of_the_rate_per_second_with_1_mol_per_L_of_etchant_with_its_parts_together": {"ωB97M-V": 6.0, "r²SCAN-D4": 6.9, "LC-ωPBE-D3(BJ)": 5.1, "ωB97M-V in C-PCM": 4.2}}, {"celsius": 80, "barrier_by_ωB97M-V_kJ_per_mol": 49.9, "log10_of_the_rate_per_second_with_1_mol_per_L_of_etchant_with_its_parts_together": {"ωB97M-V": 5.5, "PBE0-D3(BJ)": 5.4, "r²SCAN-D4": 6.4, "LC-ωPBE-D3(BJ)": 5.6, "ωB97M-V in C-PCM": 4.0}}, {"celsius": 160, "barrier_by_ωB97M-V_kJ_per_mol": 66.1, "log10_of_the_rate_per_second_with_1_mol_per_L_of_etchant_with_its_parts_together": {"ωB97M-V": 5.0, "PBE0-D3(BJ)": 4.9, "LC-ωPBE-D3(BJ)": 5.1, "ωB97M-V in C-PCM": 3.8}}], "another_path": {"mechanism": "associative: the centre takes a new group, and the bond breaks afterwards", "points": ["the reactants' complex", {"point": "saddle 5", "what": "Between the two ends of its descents, Si2–F9 forms and H32 moves from F9 to O12.", "unstable_mode_per_cm": "75i", "that_mode_mostly_changes": ["Si2–F9"], "free_energy_at_25_C_kJ_per_mol": {"ωB97M-V": 41.6, "PBE0-D3(BJ)": 42.1, "r²SCAN-D4": 34.8, "LC-ωPBE-D3(BJ)": 42.1, "ωB97M-V in C-PCM": 49.8}, "energy_without_thermal_terms_by_ωB97M-V_kJ_per_mol": -18.3, "centre": "Si2", "centre's_charge": 1.87, "centre's_neighbours": [{"atoms": "Si2–N7", "group": "NH₂(Si), which leaves", "length_ang": 1.817, "bond_order": 0.57, "charge": -0.98, "hydrogen_bonds_accepted": 0}, {"atoms": "Si2–F1", "group": "F", "length_ang": 1.627, "bond_order": 0.6, "charge": -0.58, "hydrogen_bonds_accepted": 0, "angle_from_the_leaving_atom": 99}, {"atoms": "Si2–N3", "group": "NH(Si)", "length_ang": 1.685, "bond_order": 0.85, "charge": -1.19, "hydrogen_bonds_accepted": 0, "angle_from_the_leaving_atom": 112}, {"atoms": "Si2–N5", "group": "NH(Si)", "length_ang": 1.685, "bond_order": 0.84, "charge": -1.2, "hydrogen_bonds_accepted": 0, "angle_from_the_leaving_atom": 111}, {"atoms": "Si2–F9", "group": "FH", "length_ang": 2.688, "bond_order": 0.07, "charge": -0.59, "hydrogen_bonds_accepted": 0, "angle_from_the_leaving_atom": 78}], "other_changing_bonds": [{"atoms": "F9–H32", "length_ang": 1.093, "bond_order": 0.45}, {"atoms": "O12–H32", "length_ang": 1.262, "bond_order": 0.37}]}, {"point": "intermediate 6", "what": "an adduct", "molecules": "Si₄H₁₃N₃F₂ + H₃PO₄ + 3 H₂O", "free_energy_at_25_C_kJ_per_mol": {"ωB97M-V": -11.4, "PBE0-D3(BJ)": -9.0, "r²SCAN-D4": -15.7, "LC-ωPBE-D3(BJ)": -11.7, "ωB97M-V in C-PCM": -3.7}, "energy_without_thermal_terms_by_ωB97M-V_kJ_per_mol": -94.8, "note": "It's the same molecule as intermediate 1, but for its conformer and any protons away from the centre, with a like group named as the one that leaves. So no saddle need be crossed between them.", "centre": "Si2", "centre's_charge": 1.83, "centre's_neighbours": [{"atoms": "Si2–N7", "group": "NH₂(Si), which leaves", "length_ang": 1.869, "bond_order": 0.52, "charge": -0.94, "hydrogen_bonds_accepted": 0}, {"atoms": "Si2–F1", "group": "F", "length_ang": 1.7, "bond_order": 0.5, "charge": -0.65, "hydrogen_bonds_accepted": 0, "angle_from_the_leaving_atom": 88}, {"atoms": "Si2–N3", "group": "NH(Si)", "length_ang": 1.718, "bond_order": 0.79, "charge": -1.17, "hydrogen_bonds_accepted": 0, "angle_from_the_leaving_atom": 114}, {"atoms": "Si2–N5", "group": "NH(Si)", "length_ang": 1.737, "bond_order": 0.76, "charge": -1.16, "hydrogen_bonds_accepted": 1, "angle_from_the_leaving_atom": 116}, {"atoms": "Si2–F9", "group": "F", "length_ang": 1.769, "bond_order": 0.41, "charge": -0.6, "hydrogen_bonds_accepted": 1, "angle_from_the_leaving_atom": 87}]}, {"point": "saddle 6", "what": "Between the two ends of its descents, H31 moves from O10 to O16 and H37 moves from O16 to N5.", "unstable_mode_per_cm": "922i", "that_mode_mostly_changes": ["N5–H37", "O16–H37"], "free_energy_at_25_C_kJ_per_mol": {"ωB97M-V": 10.1, "PBE0-D3(BJ)": 4.7, "r²SCAN-D4": -3.9, "LC-ωPBE-D3(BJ)": 4.1, "ωB97M-V in C-PCM": 23.8}, "energy_without_thermal_terms_by_ωB97M-V_kJ_per_mol": -65.7, "centre": "Si2", "centre's_charge": 1.85, "centre's_neighbours": [{"atoms": "Si2–N7", "group": "NH₂(Si), which leaves", "length_ang": 1.856, "bond_order": 0.55, "charge": -0.95, "hydrogen_bonds_accepted": 0}, {"atoms": "Si2–F1", "group": "F", "length_ang": 1.693, "bond_order": 0.51, "charge": -0.64, "hydrogen_bonds_accepted": 0, "angle_from_the_leaving_atom": 88}, {"atoms": "Si2–N3", "group": "NH(Si)", "length_ang": 1.709, "bond_order": 0.82, "charge": -1.17, "hydrogen_bonds_accepted": 0, "angle_from_the_leaving_atom": 118}, {"atoms": "Si2–N5", "group": "NH(Si)", "length_ang": 1.79, "bond_order": 0.66, "charge": -1.06, "hydrogen_bonds_accepted": 1, "angle_from_the_leaving_atom": 115}, {"atoms": "Si2–F9", "group": "F", "length_ang": 1.744, "bond_order": 0.43, "charge": -0.6, "hydrogen_bonds_accepted": 1, "angle_from_the_leaving_atom": 88}], "other_changing_bonds": [{"atoms": "N5–H37", "length_ang": 1.334, "bond_order": 0.39}, {"atoms": "O10–H31", "length_ang": 1.483, "bond_order": 0.21}, {"atoms": "O16–H31", "length_ang": 1.04, "bond_order": 0.62}, {"atoms": "O16–H37", "length_ang": 1.191, "bond_order": 0.45}]}, "intermediate 2", "saddle 2", "intermediate 3", "intermediate 4", "saddle 3", "intermediate 5", "saddle 4", "the products' complex"], "barrier_at_25_C_kJ_per_mol": {"ωB97M-V": 41.6, "PBE0-D3(BJ)": 42.1, "r²SCAN-D4": 34.8, "LC-ωPBE-D3(BJ)": 44.1, "ωB97M-V in C-PCM": 49.8}}, "other_minima": [{"point": "intermediate 7", "what": "an adduct", "molecules": "Si₄H₁₆PN₃O₄F₂ + 3 H₂O", "free_energy_at_25_C_kJ_per_mol": {"ωB97M-V": -63.7, "PBE0-D3(BJ)": -53.0, "r²SCAN-D4": -64.0, "LC-ωPBE-D3(BJ)": -67.3, "ωB97M-V in C-PCM": -41.7}, "energy_without_thermal_terms_by_ωB97M-V_kJ_per_mol": -168.3, "centre": "Si2", "centre's_charge": 1.82, "centre's_neighbours": [{"atoms": "Si2–N7", "group": "NH₂(Si), which leaves", "length_ang": 1.931, "bond_order": 0.48, "charge": -0.92, "hydrogen_bonds_accepted": 0}, {"atoms": "Si2–F1", "group": "F", "length_ang": 1.692, "bond_order": 0.5, "charge": -0.62, "hydrogen_bonds_accepted": 0, "angle_from_the_leaving_atom": 90}, {"atoms": "Si2–N3", "group": "NH₂(Si)", "length_ang": 1.929, "bond_order": 0.49, "charge": -0.92, "hydrogen_bonds_accepted": 0, "angle_from_the_leaving_atom": 179}, {"atoms": "Si2–N5", "group": "NH₂(Si)", "length_ang": 1.958, "bond_order": 0.48, "charge": -0.93, "hydrogen_bonds_accepted": 0, "angle_from_the_leaving_atom": 90}, {"atoms": "Si2–F9", "group": "F", "length_ang": 1.691, "bond_order": 0.5, "charge": -0.6, "hydrogen_bonds_accepted": 0, "angle_from_the_leaving_atom": 90}, {"atoms": "Si2–O14", "group": "O(P)", "length_ang": 1.719, "bond_order": 0.57, "charge": -1.0, "hydrogen_bonds_accepted": 0, "angle_from_the_leaving_atom": 91}]}], "ways_into_side_wells": [{"from": "intermediate 2", "to": "an adduct", "point": "saddle 7", "what": "Between the two ends of its descents, Si2–O14 forms.", "unstable_mode_per_cm": "65i", "that_mode_mostly_changes": ["Si2–O14"], "free_energy_at_25_C_kJ_per_mol": {"ωB97M-V": 8.0, "PBE0-D3(BJ)": 17.6, "r²SCAN-D4": 8.5, "LC-ωPBE-D3(BJ)": 10.5, "ωB97M-V in C-PCM": 20.8}, "energy_without_thermal_terms_by_ωB97M-V_kJ_per_mol": -76.4, "centre": "Si2", "centre's_charge": 1.86, "centre's_neighbours": [{"atoms": "Si2–N7", "group": "NH₂(Si), which leaves", "length_ang": 1.881, "bond_order": 0.53, "charge": -0.94, "hydrogen_bonds_accepted": 0}, {"atoms": "Si2–F1", "group": "F", "length_ang": 1.671, "bond_order": 0.53, "charge": -0.61, "hydrogen_bonds_accepted": 0, "angle_from_the_leaving_atom": 88}, {"atoms": "Si2–N3", "group": "NH(Si)", "length_ang": 1.711, "bond_order": 0.77, "charge": -1.19, "hydrogen_bonds_accepted": 0, "angle_from_the_leaving_atom": 110}, {"atoms": "Si2–N5", "group": "NH₂(Si)", "length_ang": 1.871, "bond_order": 0.55, "charge": -0.93, "hydrogen_bonds_accepted": 0, "angle_from_the_leaving_atom": 141}, {"atoms": "Si2–F9", "group": "F", "length_ang": 1.696, "bond_order": 0.5, "charge": -0.59, "hydrogen_bonds_accepted": 1, "angle_from_the_leaving_atom": 87}, {"atoms": "Si2–O14", "group": "O(P)", "length_ang": 2.769, "bond_order": 0.09, "charge": -1.08, "hydrogen_bonds_accepted": 1, "angle_from_the_leaving_atom": 66}]}], "net_reaction": {"about": "That bond's reaction with the neutral reagent, between separate molecules in the continuum with no explicit water, each at 1 mol/L but for water, which is pure. Against eight measured equilibria, ωB97M-V's net reactions are 28 kJ/mol (109%) too favourable for the four in which HF replaces a borate's OH, and 6 (47%) off on average for the rest. Against the NBS tables (Wagman et al., J. Phys. Chem. Ref. Data 11, Suppl. 2, 1982), ωB97M-V in SMD hydrates a lone HF 14 kJ/mol (43%) too weakly, and a water 4 kJ/mol (16%) too strongly, which by itself makes the side with HF too high.", "smiles": "F + F[Si](N[SiH3])(N[SiH3])N[SiH3] >> F[Si](F)(N[SiH3])N[SiH3] + N[SiH3]", "free_energy_at_25_C_kJ_per_mol": {"ωB97M-V": -67.5, "PBE0-D3(BJ)": -61.6, "r²SCAN-D4": -72.6, "LC-ωPBE-D3(BJ)": -59.2, "CCSD(T)": -67.9, "ωB97M-V in C-PCM": -68.1}, "energy_without_thermal_terms_by_ωB97M-V_kJ_per_mol": -60.4}, "other_saddles_or_held_points": {"about": "These are the structures' own B3LYP-D4 energies, with no thermal terms, above the reactants' complex. None is on the paths above.", "list": [{"between": ["intermediate 7", "an adduct"], "is_a_saddle": true, "energy_kJ_per_mol": -59.5, "changing_bonds_ang": ["N–H 1.44", "O–H 1.11"]}, {"between": ["intermediate 7", "an adduct"], "is_a_saddle": true, "energy_kJ_per_mol": -55.8, "changing_bonds_ang": ["N–H 1.41", "O–H 1.13"]}, {"between": ["intermediate 3", "an adduct"], "is_a_saddle": true, "energy_kJ_per_mol": -43.1, "changing_bonds_ang": ["O–H 1.17", "O–H 1.24"]}, {"between": ["intermediate 5", "intermediate 3"], "is_a_saddle": true, "energy_kJ_per_mol": -24.9, "changing_bonds_ang": ["N–H 1.51", "O–H 1.20", "O–H 1.08", "O–H 1.20"]}, {"between": ["the products' complex", "an adduct"], "is_a_saddle": true, "energy_kJ_per_mol": -13.1, "changing_bonds_ang": ["Si–N 2.79"]}, {"between": ["the products' complex", "intermediate 3"], "is_a_saddle": true, "energy_kJ_per_mol": 0.4, "changing_bonds_ang": ["Si–N 2.80", "O–H 1.46", "O–H 1.05"]}, {"between": ["an adduct", "an adduct"], "is_a_saddle": true, "energy_kJ_per_mol": 8.7, "changing_bonds_ang": ["Si–F 2.53", "O–H 1.53", "O–H 1.03"]}, {"between": ["the reactants' complex", "an adduct"], "is_a_saddle": true, "energy_kJ_per_mol": 11.0, "changing_bonds_ang": ["Si–O 2.81"]}, {"between": ["an adduct", "an adduct"], "is_a_saddle": true, "energy_kJ_per_mol": 17.8, "changing_bonds_ang": ["Si–F 2.40", "F–H 1.09", "O–H 1.28"]}, {"between": ["an adduct", "a side reaction's product"], "is_a_saddle": true, "energy_kJ_per_mol": 32.3, "changing_bonds_ang": ["Si–N 2.37"]}]}, "starts_in_the_search": 9435, "doubts": ["Some of these results are doubtful; see the notes after them."], "series": ["SiF–NHSiH₃, with F or NHSiH₃ on the centre, in which what changes is the number of NHSiH₃ groups on the centre", "Si(NHSiH₃)₂F–NHSiH₃ with each etchant"], "structures_ang": {"the separate cluster": ["F 2.335 0.497 1.567", "Si 1.005 0.212 0.675", "N 0.763 -1.472 0.594", "Si -0.725 -2.318 0.884", "N 1.253 0.856 -0.883", "Si 0.947 0.055 -2.392", "N -0.323 0.971 1.425", "Si -1.495 1.994 0.653", "H 1.566 -2.056 0.354", "H -1.124 -2.294 2.315", "H -0.524 -3.727 0.468", "H -1.836 -1.725 0.099", "H 1.613 1.810 -0.951", "H 1.922 -1.033 -2.667", "H 1.054 1.072 -3.465", "H -0.410 -0.544 -2.410", "H -0.460 0.817 2.426", "H -0.924 3.302 0.241", "H -2.584 2.236 1.629", "H -2.053 1.347 -0.560"], "the reactants' complex": ["F -0.082 -2.365 -2.360", "Si -0.270 -1.707 -0.884", "N -1.425 -0.469 -0.929", "Si -3.111 -0.532 -1.318", "N -0.737 -2.988 0.137", "Si -1.618 -2.866 1.628", "N 1.264 -1.076 -0.394", "Si 2.426 -2.051 0.497", "F 2.729 0.842 -2.191", "O 1.498 3.311 1.043", "P 0.302 2.308 0.991", "O -0.603 2.826 2.155", "O 0.828 0.896 1.448", "O -0.395 2.237 -0.330", "O -2.719 1.350 2.470", "O 0.647 1.848 -2.713", "O 3.591 2.520 -0.224", "H -1.070 0.478 -0.737", "H -3.486 -1.954 -1.502", "H -3.924 0.058 -0.222", "H -3.421 0.219 -2.561", "H -0.468 -3.932 -0.148", "H -3.090 -2.926 1.429", "H -1.217 -3.984 2.515", "H -1.301 -1.567 2.269", "H 1.727 -0.472 -1.088", "H 3.701 -1.299 0.504", "H 2.642 -3.383 -0.119", "H 1.941 -2.240 1.883", "H 1.795 1.281 -2.462", "H 2.332 3.023 0.519", "H -1.449 2.275 2.285", "H 0.951 0.194 0.729", "H -2.422 0.434 2.604", "H -3.252 1.318 1.659", "H 0.233 2.023 -1.816", "H 0.060 1.215 -3.158", "H 4.067 3.244 -0.660", "H 3.329 1.908 -0.949"], "held point 1": ["F -0.690 3.620 -0.198", "Si -0.751 2.098 -0.731", "N 0.778 1.430 -0.570", "Si 2.251 2.109 0.067", "N -1.896 1.366 0.487", "Si -3.413 2.245 0.999", "N -1.471 2.051 -2.251", "Si -1.120 1.035 -3.625", "F -1.116 -0.883 -0.916", "O 1.644 -0.667 1.628", "P 0.224 -0.933 2.257", "O -0.415 0.358 2.636", "O -0.591 -1.806 1.254", "O 0.421 -1.862 3.513", "O 2.454 -2.708 0.229", "O 1.759 -3.962 2.664", "O 0.954 -2.150 -1.943", "H 0.798 0.414 -0.684", "H 3.355 1.180 -0.257", "H 2.202 2.339 1.531", "H 2.488 3.420 -0.586", "H -2.121 0.443 0.063", "H -3.992 2.820 -0.230", "H -2.976 3.279 1.953", "H -4.289 1.232 1.616", "H -2.316 2.620 -2.352", "H -2.108 -0.061 -3.776", "H 0.235 0.470 -3.454", "H -1.170 1.866 -4.854", "H -1.347 1.096 1.353", "H 2.028 -1.439 1.098", "H 1.208 -4.752 2.548", "H -0.818 -1.402 0.301", "H 0.913 -2.717 3.279", "H 3.388 -2.730 -0.027", "H 1.997 -3.676 1.753", "H 1.937 -2.553 -0.611", "H 0.158 -1.651 -1.620", "H 1.404 -1.538 -2.544"], "intermediate 1": ["F 0.595 2.854 -0.352", "Si 0.551 1.210 -0.860", "N 2.168 0.969 -0.291", "Si 3.304 2.237 0.080", "N -0.829 0.948 0.378", "Si -2.516 0.982 -0.308", "N 0.001 1.674 -2.420", "Si -0.188 3.280 -3.041", "F 0.404 -0.481 -1.262", "O -0.656 -2.710 -0.390", "P -0.783 -2.828 1.183", "O -0.711 -1.482 1.828", "O -2.105 -3.619 1.430", "O 0.285 -3.847 1.689", "O 2.684 -2.959 1.778", "O 1.831 -0.452 2.319", "O -4.301 -2.453 0.722", "H 2.591 0.083 -0.569", "H 4.623 1.580 0.266", "H 2.948 2.939 1.336", "H 3.437 3.247 -0.999", "H -0.721 0.040 0.888", "H -3.419 0.667 0.818", "H -2.577 -0.052 -1.354", "H -2.750 2.341 -0.826", "H -0.165 0.920 -3.085", "H 1.073 4.063 -3.021", "H -1.217 4.063 -2.312", "H -0.627 3.144 -4.455", "H -0.755 1.673 1.104", "H -0.238 -1.871 -0.717", "H 0.906 -0.778 2.257", "H -2.960 -3.144 1.147", "H 1.260 -3.512 1.703", "H 3.113 -2.992 0.909", "H 1.944 0.084 1.504", "H 2.511 -1.994 1.955", "H -4.286 -2.215 -0.220", "H -4.422 -1.609 1.188"], "saddle 1": ["F -1.853 -0.882 -1.156", "Si -0.293 -0.200 -1.336", "N -0.320 -0.477 -3.023", "Si -1.591 -1.175 -3.977", "N 0.362 -1.548 -0.247", "Si 1.096 -2.973 -1.108", "N -0.854 1.257 -0.460", "Si -2.548 1.799 -0.640", "F 1.300 0.452 -1.394", "O 0.787 1.348 4.030", "P 0.271 0.315 2.948", "O -0.278 -0.893 3.625", "O 1.535 -0.122 2.082", "O -0.704 1.068 2.029", "O 2.591 1.801 0.617", "O 1.687 3.455 2.717", "O -1.451 -2.502 1.721", "H 0.505 -0.175 -3.540", "H -1.904 -2.568 -3.574", "H -1.107 -1.189 -5.381", "H -2.850 -0.391 -3.922", "H -0.392 -1.912 0.389", "H 2.181 -2.461 -1.964", "H 1.605 -3.868 -0.050", "H 0.010 -3.600 -1.882", "H -0.208 2.038 -0.620", "H -3.409 1.009 0.260", "H -2.995 1.681 -2.044", "H -2.560 3.223 -0.231", "H 2.460 3.891 3.107", "H -0.714 1.091 0.835", "H 2.023 3.008 1.909", "H 3.553 1.775 0.498", "H 1.060 -1.152 0.408", "H 1.994 0.621 1.583", "H 2.207 1.480 -0.225", "H 1.139 2.200 3.618", "H -1.061 -1.992 2.473", "H -1.273 -3.432 1.926"], "intermediate 2": ["F 0.439 1.647 1.155", "Si -0.922 0.738 0.683", "N -0.178 -0.734 1.504", "Si -0.489 -0.887 3.294", "N -2.011 1.748 1.512", "Si -3.740 1.599 1.635", "N -0.400 0.952 -1.074", "Si -1.664 0.885 -2.388", "F -2.183 -0.260 0.124", "O 2.518 -1.181 0.257", "P 2.176 -1.869 -1.143", "O 3.595 -2.113 -1.867", "O 1.364 -0.904 -1.980", "O 1.607 -3.223 -0.868", "O 3.037 1.375 0.103", "O 2.630 1.447 -2.620", "O -0.814 -3.195 0.341", "H 0.846 -0.752 1.337", "H 0.009 0.345 3.931", "H 0.256 -2.082 3.733", "H -1.946 -1.051 3.442", "H -1.601 2.544 2.001", "H -4.147 0.317 2.261", "H -4.198 2.717 2.497", "H -4.414 1.705 0.318", "H 0.151 1.817 -1.155", "H -2.826 1.673 -1.943", "H -1.018 1.504 -3.564", "H -1.976 -0.531 -2.633", "H 2.194 1.689 0.477", "H 2.773 -0.199 0.194", "H -0.522 -1.623 1.048", "H 3.414 1.319 -3.174", "H 0.046 -3.267 -0.149", "H 2.957 1.528 -0.871", "H 0.309 0.192 -1.326", "H 2.214 0.555 -2.540", "H -1.493 -3.124 -0.347", "H 4.008 -1.301 -2.206"], "saddle 2": ["F 0.403 0.379 0.918", "Si -1.271 0.231 1.113", "N -0.895 -0.571 2.780", "Si 0.592 -0.049 3.693", "N -1.628 1.883 1.361", "Si -3.131 2.586 1.869", "N -1.357 -0.142 -0.720", "Si -1.621 1.309 -1.789", "F -2.828 -0.356 1.262", "O 2.743 -0.668 -0.142", "P 2.051 -1.812 -1.049", "O 3.270 -2.280 -1.943", "O 0.960 -1.164 -1.875", "O 1.623 -2.972 -0.197", "O 4.121 -0.492 -3.664", "O 1.703 0.742 -3.631", "O -0.783 -2.530 0.897", "H -0.834 -1.581 2.554", "H 1.743 -0.739 3.090", "H 0.372 -0.487 5.087", "H 0.680 1.419 3.605", "H -0.834 2.523 1.341", "H -3.588 2.043 3.174", "H -2.907 4.046 2.007", "H -4.213 2.351 0.881", "H -0.475 -0.604 -1.066", "H -0.515 2.245 -1.529", "H -1.582 0.791 -3.172", "H -2.944 1.872 -1.470", "H 3.299 0.060 -3.739", "H 2.070 -0.154 0.345", "H -1.731 -0.484 3.373", "H 1.367 0.052 -3.001", "H 0.090 -2.748 0.472", "H 4.792 0.096 -3.285", "H -2.104 -0.825 -0.895", "H 1.190 0.617 -4.444", "H -1.455 -2.997 0.381", "H 3.626 -1.591 -2.592"], "intermediate 3": ["F 0.397 0.225 0.975", "Si -1.254 -0.141 1.115", "N -0.994 -0.475 3.037", "Si 0.622 -0.086 3.751", "N -1.733 1.543 1.349", "Si -3.283 2.145 1.789", "N -1.400 -0.101 -0.813", "Si -1.457 1.526 -1.593", "F -2.823 -0.729 1.248", "O 2.748 -0.386 -0.344", "P 2.010 -1.606 -1.095", "O 3.212 -2.293 -1.848", "O 0.976 -1.049 -2.043", "O 1.475 -2.583 -0.073", "O 4.099 -0.895 -3.867", "O 1.909 0.727 -3.848", "O -0.722 -1.946 0.942", "H -1.218 -1.460 3.230", "H 1.614 -0.993 3.150", "H 0.510 -0.334 5.206", "H 0.900 1.339 3.495", "H -0.968 2.206 1.463", "H -3.765 1.626 3.103", "H -3.192 3.625 1.894", "H -4.328 1.807 0.789", "H -0.589 -0.595 -1.247", "H -0.312 2.321 -1.119", "H -1.312 1.264 -3.045", "H -2.762 2.162 -1.348", "H 3.369 -0.228 -3.961", "H 2.110 0.114 0.202", "H -1.719 0.056 3.535", "H 1.475 0.111 -3.201", "H 0.197 -2.224 0.516", "H 4.891 -0.381 -3.641", "H -2.226 -0.645 -1.092", "H 1.361 0.688 -4.646", "H -1.406 -2.575 0.661", "H 3.590 -1.760 -2.625"], "intermediate 4": ["F 0.102 1.480 -1.794", "Si -0.764 0.431 -0.793", "N 0.717 -0.845 -1.123", "Si 0.733 -1.726 -2.691", "N -1.515 -0.940 0.419", "Si -2.669 -0.339 1.678", "N -2.138 1.513 -0.469", "Si -3.516 1.735 -1.471", "F -1.582 -0.315 -2.084", "O 0.877 -0.295 2.614", "P 1.700 -1.561 2.540", "O 3.125 -1.265 1.895", "O 0.913 -2.440 1.417", "O 1.909 -2.353 3.781", "O 3.261 0.328 -0.233", "O 2.155 2.799 0.324", "O 0.168 1.056 0.645", "H 1.601 -0.315 -1.026", "H 2.047 -2.408 -2.771", "H 0.606 -0.763 -3.799", "H -0.346 -2.731 -2.678", "H -0.801 -1.532 0.871", "H -2.733 -1.442 2.671", "H -4.003 -0.166 1.078", "H -2.149 0.866 2.338", "H 4.134 0.340 -0.653", "H -3.213 2.160 -2.868", "H -4.360 2.799 -0.863", "H -4.339 0.501 -1.572", "H 3.031 1.267 -0.050", "H 0.483 0.473 1.454", "H 0.796 -1.537 -0.362", "H 1.249 -3.344 1.297", "H -2.021 -1.592 -0.194", "H 2.082 3.463 -0.381", "H -1.935 2.298 0.146", "H 2.395 3.293 1.124", "H 0.857 1.758 0.482", "H 3.141 -0.650 1.104"], "saddle 3": ["F -0.432 -0.731 2.436", "Si -0.218 -0.893 0.750", "N 1.626 -1.471 1.055", "Si 1.927 -3.239 1.298", "N -2.118 -0.523 0.493", "Si -3.191 -0.575 1.953", "N 0.273 0.876 0.639", "Si 0.535 1.875 2.051", "F -0.681 -2.529 0.886", "O -1.257 0.228 -2.615", "P -1.253 1.761 -2.452", "O -2.588 2.315 -3.125", "O -0.105 2.474 -3.085", "O -1.420 2.086 -0.919", "O 2.532 -0.631 -1.611", "O 2.302 2.036 -1.875", "O -0.034 -1.102 -1.013", "H 2.218 -1.145 0.271", "H 3.389 -3.372 1.506", "H 1.210 -3.685 2.504", "H 1.532 -3.951 0.071", "H -2.251 0.384 0.024", "H -2.871 0.589 2.795", "H -4.575 -0.467 1.437", "H -3.004 -1.864 2.638", "H 1.051 0.999 -0.018", "H 1.518 1.305 3.009", "H 1.070 3.177 1.575", "H -0.745 2.116 2.752", "H 0.901 -1.009 -1.341", "H 2.964 -1.052 -2.369", "H 1.978 -0.959 1.873", "H 1.454 2.233 -2.349", "H -2.464 -1.210 -0.189", "H 2.525 0.348 -1.791", "H -0.706 1.634 -0.265", "H 2.989 2.510 -2.366", "H -0.675 -0.429 -1.822", "H -3.406 1.888 -2.816"], "intermediate 5": ["F 0.053 -0.419 2.640", "Si 0.230 -0.705 0.968", "N -0.398 -2.530 1.328", "Si -0.584 -3.630 -0.102", "N -1.620 -0.119 0.752", "Si -2.624 0.272 2.203", "N 0.878 1.102 0.777", "Si 1.491 1.983 2.224", "F 1.806 -1.248 1.187", "O -0.924 0.371 -2.608", "P -0.850 1.934 -2.296", "O -1.972 2.530 -3.281", "O 0.452 2.522 -2.755", "O -1.231 2.161 -0.851", "O 2.657 -1.206 -1.957", "O 2.634 1.478 -1.557", "O 0.240 -0.997 -0.723", "H 0.288 -2.935 1.978", "H -0.992 -4.939 0.457", "H -1.660 -3.093 -0.953", "H 0.718 -3.757 -0.777", "H -1.606 0.726 0.130", "H -2.033 1.444 2.868", "H -3.976 0.591 1.692", "H -2.676 -0.925 3.065", "H 1.634 1.088 0.065", "H 2.457 1.128 2.937", "H 2.169 3.194 1.709", "H 0.344 2.366 3.066", "H 1.126 -1.166 -1.127", "H 2.547 -1.415 -2.897", "H -1.268 -2.531 1.876", "H 1.879 1.913 -2.038", "H -2.114 -0.810 0.173", "H 2.760 -0.223 -1.920", "H 0.155 1.680 0.302", "H 3.386 2.083 -1.623", "H -0.496 -0.191 -1.882", "H -2.879 2.271 -3.050"], "saddle 4": ["F 0.056 -0.428 2.255", "Si -0.033 -1.286 0.846", "N -1.621 -0.327 0.442", "Si -2.682 0.239 1.789", "N 1.675 -2.040 1.371", "Si 1.697 -3.264 2.717", "N 1.416 1.183 0.246", "Si 1.833 2.107 1.642", "F -0.844 -2.632 1.300", "O -0.809 -0.294 -2.802", "P -1.022 1.199 -2.737", "O -2.405 1.448 -3.517", "O 0.025 1.971 -3.651", "O -1.050 1.796 -1.355", "O -2.886 -1.769 -1.759", "O 2.119 2.958 -2.373", "O 0.438 -1.436 -0.716", "H -1.385 0.509 -0.147", "H -2.079 1.456 2.359", "H -3.997 0.541 1.183", "H -2.805 -0.845 2.781", "H 2.100 -2.454 0.531", "H 1.190 -4.525 2.147", "H 3.105 -3.396 3.146", "H 0.851 -2.750 3.807", "H 2.123 0.676 -0.282", "H 2.598 1.247 2.580", "H 2.677 3.305 1.362", "H 0.578 2.578 2.271", "H -2.645 -2.707 -1.771", "H -2.172 -1.313 -2.265", "H -2.174 -0.918 -0.216", "H 0.829 2.331 -3.165", "H 2.300 -1.260 1.613", "H 2.130 2.543 -1.491", "H 0.637 1.474 -0.353", "H 2.963 2.700 -2.779", "H -0.045 -0.995 -1.464", "H -2.685 2.379 -3.544"], "the products' complex": ["F 1.728 -1.018 1.062", "Si 0.882 0.407 1.657", "N -0.684 -0.390 1.068", "Si -1.525 -1.474 2.252", "N 1.413 0.032 3.241", "Si 2.504 -1.215 3.752", "N -0.094 2.007 -1.683", "Si 0.043 3.526 -2.660", "F -0.031 1.738 2.158", "O 0.556 -0.284 -3.079", "P 0.634 -1.561 -2.300", "O -0.475 -1.846 -1.317", "O 0.751 -2.728 -3.395", "O 2.033 -1.680 -1.525", "O -2.503 1.331 -0.378", "O -3.009 -0.966 -1.702", "O 1.645 1.352 0.507", "H -1.354 0.347 0.768", "H -0.601 -2.578 2.566", "H -1.855 -0.662 3.438", "H -2.743 -1.960 1.573", "H 1.102 0.671 3.972", "H 2.690 -1.042 5.216", "H 1.977 -2.581 3.510", "H 3.836 -1.120 3.103", "H -1.042 1.871 -1.258", "H 1.425 3.566 -3.175", "H -0.955 3.415 -3.741", "H -0.246 4.648 -1.746", "H -3.279 1.876 -0.179", "H -3.173 -0.869 -2.652", "H -0.520 -0.951 0.194", "H 0.111 1.139 -2.252", "H 1.968 -1.473 -0.563", "H -2.829 0.548 -0.896", "H 0.578 1.966 -0.887", "H -2.084 -1.319 -1.633", "H 0.786 -3.623 -3.018", "H 2.338 0.900 0.003"], "saddle 5": ["F 3.133 0.738 -0.973", "Si 1.614 1.082 -0.505", "N 1.651 1.122 1.179", "Si 0.735 2.022 2.355", "N 1.197 2.442 -1.408", "Si 2.159 3.355 -2.537", "N 0.774 -0.403 -1.130", "Si 1.707 -1.664 -2.062", "F -0.961 1.595 0.069", "O -2.647 -1.890 -1.040", "P -2.201 -1.507 0.436", "O -2.539 -0.038 0.694", "O -3.155 -2.436 1.267", "O -0.741 -1.824 0.664", "O -2.382 -2.930 3.688", "O -1.561 -0.124 -2.760", "O 0.067 -1.825 3.262", "H 2.377 0.528 1.588", "H 1.639 2.215 3.518", "H 0.348 3.345 1.821", "H -0.465 1.302 2.847", "H 0.236 2.763 -1.283", "H 3.391 3.877 -1.896", "H 1.321 4.483 -3.003", "H 2.569 2.528 -3.700", "H -0.025 -0.114 -1.739", "H 2.289 -0.993 -3.238", "H 0.706 -2.678 -2.444", "H 2.727 -2.207 -1.148", "H 0.282 -0.910 -0.337", "H -2.294 -1.262 -1.730", "H -1.689 0.836 0.366", "H -2.299 -3.882 3.856", "H -1.452 -2.582 3.662", "H -2.861 -2.642 2.223", "H -1.483 -0.382 -3.692", "H -2.018 0.733 -2.766", "H 0.003 -0.920 3.603", "H -0.151 -1.751 2.298"], "intermediate 6": ["F 2.624 0.401 -2.394", "Si 1.534 0.833 -1.163", "N 2.754 1.537 -0.180", "Si 2.591 2.326 1.353", "N 0.445 1.602 -2.277", "Si -0.698 2.862 -1.880", "N 1.260 -0.992 -0.865", "Si 2.427 -1.764 0.304", "F 0.371 1.128 0.136", "O -3.047 -0.725 -1.120", "P -2.406 -0.980 0.280", "O -2.042 0.413 0.943", "O -3.612 -1.498 1.115", "O -1.205 -1.869 0.230", "O -3.012 -2.177 3.502", "O -1.373 -0.519 -3.054", "O -0.460 -2.722 2.758", "H 3.686 1.562 -0.590", "H 3.943 2.820 1.722", "H 1.669 3.489 1.316", "H 2.124 1.415 2.427", "H 0.846 1.704 -3.211", "H -1.053 3.530 -3.157", "H -0.138 3.876 -0.954", "H -1.931 2.308 -1.277", "H 1.332 -1.481 -1.767", "H 2.193 -1.130 1.612", "H 3.787 -1.535 -0.211", "H 2.088 -3.201 0.325", "H 0.298 -1.205 -0.513", "H -2.387 -0.634 -1.902", "H -1.145 0.741 0.687", "H -3.404 -1.746 2.096", "H -2.045 -2.374 3.380", "H -3.051 -1.430 4.119", "H -1.788 -0.250 -3.889", "H -0.733 0.203 -2.834", "H 0.193 -2.093 3.102", "H -0.635 -2.426 1.833"], "saddle 6": ["F 2.505 0.276 -2.434", "Si 1.475 0.716 -1.165", "N 2.705 1.497 -0.272", "Si 2.595 2.297 1.266", "N 0.324 1.466 -2.313", "Si -0.615 2.912 -1.839", "N 1.189 -1.088 -0.841", "Si 2.391 -1.862 0.296", "F 0.337 1.055 0.113", "O -2.954 -0.622 -1.112", "P -2.439 -0.943 0.268", "O -2.117 0.407 1.080", "O -3.649 -1.540 1.088", "O -1.214 -1.828 0.316", "O -3.038 -2.343 3.500", "O -1.321 -0.317 -3.010", "O -0.416 -2.554 2.807", "H 3.622 1.524 -0.717", "H 3.956 2.804 1.574", "H 1.658 3.446 1.252", "H 2.178 1.380 2.355", "H 0.799 1.631 -3.208", "H -0.987 3.585 -3.104", "H 0.203 3.818 -1.007", "H -1.828 2.483 -1.117", "H 1.224 -1.594 -1.736", "H 2.228 -1.187 1.593", "H 3.731 -1.666 -0.286", "H 2.024 -3.290 0.361", "H 0.231 -1.286 -0.444", "H -2.012 -0.451 -2.245", "H -1.240 0.770 0.830", "H -3.435 -1.832 2.035", "H -2.053 -2.424 3.396", "H -3.172 -1.646 4.161", "H -1.806 -0.024 -3.799", "H -0.555 0.534 -2.684", "H 0.123 -1.830 3.160", "H -0.648 -2.275 1.883"], "intermediate 7": ["F 0.553 0.195 -2.533", "Si -0.140 0.170 -0.990", "N 0.030 -1.751 -0.937", "Si -1.442 -2.721 -1.362", "N 1.678 0.318 -0.278", "Si 3.081 0.099 -1.403", "N -0.283 2.095 -1.038", "Si -1.792 2.800 -1.756", "F -1.673 0.025 -1.690", "O -0.349 2.213 1.920", "P -0.671 0.742 2.023", "O -1.879 0.351 2.830", "O 0.647 0.029 2.608", "O -0.834 0.122 0.583", "O 0.332 -2.543 1.872", "O -2.250 -2.339 2.672", "O 2.200 2.770 1.203", "H 0.799 -2.061 -1.544", "H -1.744 -2.513 -2.789", "H -1.066 -4.132 -1.120", "H -2.539 -2.326 -0.463", "H 1.773 -0.337 0.509", "H 3.109 1.248 -2.324", "H 4.287 0.091 -0.546", "H 2.935 -1.198 -2.089", "H 0.530 2.503 -1.517", "H -1.887 2.376 -3.163", "H -1.620 4.267 -1.672", "H -2.931 2.369 -0.927", "H 2.177 3.568 0.655", "H -0.220 2.429 -0.057", "H -2.850 -2.506 1.928", "H 1.829 1.240 0.191", "H -0.613 -2.622 2.170", "H 0.634 -0.957 2.458", "H 0.803 -3.302 2.249", "H -2.197 -1.348 2.741", "H 1.282 2.680 1.565", "H 0.301 -2.043 0.024"], "saddle 7": ["F -2.063 -0.857 -0.599", "Si -0.557 -0.259 -1.008", "N -0.564 -0.657 -2.671", "Si 0.516 -0.110 -3.914", "N 0.202 -1.670 -0.042", "Si 0.781 -3.081 -1.034", "N -1.259 1.470 -0.767", "Si -3.003 1.766 -1.180", "F 0.975 0.467 -1.018", "O 0.227 1.427 3.883", "P 0.024 0.159 2.933", "O -0.686 -0.897 3.728", "O 1.504 -0.400 2.637", "O -0.594 0.589 1.628", "O 2.700 1.331 0.952", "O 1.600 3.292 2.570", "O -1.478 -2.812 1.968", "H -1.394 -1.148 -3.005", "H 0.589 1.373 -3.973", "H -0.009 -0.617 -5.205", "H 1.896 -0.618 -3.721", "H -0.482 -2.051 0.657", "H 1.824 -2.596 -1.953", "H 1.331 -4.044 -0.057", "H -0.395 -3.632 -1.728", "H -0.650 2.148 -1.242", "H -3.814 1.291 -0.047", "H -3.299 1.061 -2.440", "H -3.128 3.229 -1.350", "H 2.032 2.704 1.908", "H -1.102 1.622 0.252", "H 1.046 3.896 2.052", "H 3.639 1.284 0.715", "H 0.982 -1.322 0.532", "H 2.036 0.201 2.049", "H 2.202 1.108 0.141", "H 0.695 2.187 3.423", "H -1.224 -2.173 2.684", "H -1.099 -3.661 2.242"]}, "notes_on_the_results": {"doubts": ["A side branch leads to intermediate 7, with another of the molecules bound to the centre. By a scan on the learned potential, with ωB97M-V's energy at its top, breaking the named bond from there, or one like it, is easier than returning to the path. That rival reaction may well be the main one, and the barrier leaves its branch out.", "The highest point of the climb is held point 1, and no saddle, so the barrier is only a rough one."]}, "run_times": ["search by a learned potential (OrbMol-v2) plus a model of solvation (39 atoms): 1,058 s on 32 vCPUs (Intel Xeon).", "convergence of saddles, with the descents to their ends, by B3LYP-D4 in C-PCM water, in PySCF, 22 runs (39 atoms): 593 to 3,947 s each on 16 vCPUs (AMD EPYC, Intel Xeon).", "relaxation of the lowest candidates by B3LYP-D4 in C-PCM water, in PySCF, 12 runs (39 atoms): 166 to 1,511 s each on 16 vCPUs (AMD EPYC, Intel Xeon).", "vibrations by B3LYP-D4 in C-PCM water, in PySCF, 36 runs (39 atoms): 894 to 2,037 s each on 32 vCPUs (AMD EPYC, Intel Xeon).", "def2-TZVPD single points in PySCF, in four functionals in SMD water, and in ωB97M-V also in C-PCM and a vacuum, 20 runs (39 atoms): 592 to 1,195 s each on 16 vCPUs (AMD EPYC, Intel Xeon).", "search by a learned potential (OrbMol-v2) plus a model of solvation, 5 runs (15 to 39 atoms): 138 to 1,838 s each on 16 vCPUs (AMD EPYC, Intel Xeon).", "relaxed scan of a bond by B3LYP-D4 in C-PCM water, in PySCF (39 atoms): 3,685 s on 16 vCPUs (AMD EPYC).", "relaxation of the lowest candidates by B3LYP-D4 in C-PCM water, in PySCF, 3 runs (19 to 20 atoms): 194 to 320 s each on 8 vCPUs (AMD EPYC, Intel Xeon).", "vibrations by B3LYP-D4 in C-PCM water, in PySCF, 4 runs (15 to 20 atoms): 170 to 307 s each on 16 vCPUs (AMD EPYC, Intel Xeon).", "def2-TZVPD single points in PySCF, in four functionals in SMD water, and in ωB97M-V also in C-PCM and a vacuum, 6 runs (2 to 20 atoms): 11 to 429 s each on 4 vCPUs (AMD EPYC).", "search by a learned potential (OrbMol-v2) plus a model of solvation, 2 runs (2 to 7 atoms): 11 to 22 s each on 4 vCPUs (AMD EPYC).", "relaxation of the lowest candidates by B3LYP-D4 in C-PCM water, in PySCF, 3 runs (2 to 15 atoms): 12 to 218 s each on 4 vCPUs (AMD EPYC).", "vibrations by B3LYP-D4 in C-PCM water, in PySCF, 2 runs (2 to 7 atoms): 7 to 32 s each on 4 vCPUs (AMD EPYC)."]}